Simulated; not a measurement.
{"formula": "Sr2Rh4GaAs3", "space_group": "P-4m2", "property": "orbital make-up of the electronic states", "method": {"name": "r²SCAN, with Löwdin's projections of the states", "program": "our DFT code", "known_error": "In our tests on 61 crystals, our DFT code and VASP agreed within 0.05 eV on a centre and 1 point on a share nine times in ten, but another choice of orbitals often changes a share by 10 to 60% of itself, and typically moves a centre by 0.1 eV, or by 0.3 for an early metal's d and 0.7 for a metal's p."}, "notes": ["Our DFT code projects the states on free atoms' orbitals, made orthogonal by Löwdin's method, and our own script averages over energy, so counts and shares are approximate.", "A shell's centre is the mean energy of the middle 80% of its filled states, over all its element's atoms, and its marks are the means around their 10% and 90% points. Its count includes its share of the bonds, so a formally empty shell has one too.", "Energies are from the Fermi level, and states are counted down to −12 eV, or −17 for Ga 4s, Ga 4p, As 4s and As 4p. A shell may have gaps between its marks, so its centre is a mean and needn't be a level. Weight in a distant band can pull a mark far out, and the centre too.", "Densities of states are of both spins, and are converged to about 5%, except beside narrow peaks and in dips. Those at the Fermi level are averaged over about 0.1 eV, so beside a steep edge they take in its tail.", "The rest of the states lies in shells that aren't named, such as most elements' outer s, or in no orbital, as between the atoms. Most metals' empty p shells aren't projected on, so their neighbours' counts and shares take in part of that weight.", "The empty d shell of Sr is projected on for the shares, and not for the counts.", "The d shell of Sr is wide enough to take in part of the neighbours' states, so its weight at the Fermi level can be too high."], "structure": {"cell": {"a": 4.252, "c": 10.264}, "sites": [["Sr", "2g", 0, 0.5, 0.2534], ["Rh", "1a", 0, 0, 0], ["Rh", "1b", 0.5, 0.5, 0], ["Rh", "2g", 0, 0.5, 0.6275], ["Ga", "1c", 0.5, 0.5, 0.5], ["As", "1d", 0, 0, 0.5], ["As", "2g", 0, 0.5, 0.8672]], "relaxed_in": "r²SCAN", "starting_structure": "a calculated one from the Alexandria database"}, "values": {"filled_shells": {"Rh 4d": {"electrons_per_atom": 8.5, "centre_eV": -2.74, "lower_mark_eV": -4.9, "upper_mark_eV": -1.1}, "Ga 4s": {"electrons_per_atom": 1.3, "centre_eV": -6.79, "lower_mark_eV": -8.2, "upper_mark_eV": -2.2}, "Ga 4p": {"electrons_per_atom": 2.1, "centre_eV": -3.25, "lower_mark_eV": null, "upper_mark_eV": -0.4}, "As 4s": {"electrons_per_atom": 1.6, "centre_eV": -11.9, "lower_mark_eV": -12.4, "upper_mark_eV": -7.2}, "As 4p": {"electrons_per_atom": 3.7, "centre_eV": -4.15, "lower_mark_eV": -5.8, "upper_mark_eV": -0.8}}, "states_at_the_fermi_level_per_eV_per_atom": 0.49, "mean_states_per_eV_per_atom_in_ranges_from_the_fermi_level": {"−1.5 to 0 eV": 0.54, "−0.3 to 0 eV": 0.67, "0 to 0.3 eV": 0.54, "0 to 1.5 eV": 0.47}, "shares_at_the_fermi_level_percent": {"Rh 4d": 44, "As 4p": 22, "Sr 4d": 15, "Ga 4p": 9, "As 4s": 2, "Ga 4s": 1, "the rest": 6}, "states_at_the_fermi_level_per_eV_per_atom_of_its_element": {"Sr 4d": 0.37, "Rh 4d": 0.54, "Ga 4s": 0.056, "Ga 4p": 0.46, "As 4s": 0.027, "As 4p": 0.37}}, "ground_state": {"method": "r²SCAN", "program": "our DFT code", "energy_above_hull_meV_per_atom": 51, "magnetic_order": "none"}, "notes_on_the_results": {"notes": ["Part of Ga 4p lies far down, among the s bands, which pull its lower mark down to −8.4 eV, so that isn't given as a value.", "Within 1.5 eV of the Fermi level the density of states, per eV and atom and averaged over about 0.1 eV, is highest (0.72) at −0.20 eV. Within 1.5 eV of the Fermi level it is lowest (0.25) at the upper end of that range."]}, "run_times": {"this_property": ["Our DFT code, r²SCAN single point with density of states, 2 runs (10 atoms, 256 k-points, 1,792-point k-mesh for the density of states): 33 to 51 s each on 16 vCPUs.", "Of these, the runs added for the analysis of the shells (methods run: r²SCAN) used 8.8 vCPU-minutes.", "Of these, the runs added for the analysis of the Fermi level (methods run: r²SCAN) used 14 vCPU-minutes.", "A calculation may also rest on runs that weren't added for it."]}}